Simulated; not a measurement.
{"material": "amorphous Al₀.₇Ga₀.₃O₁.₅ on GaN", "family": "amorphous insulators on GaN and silicon carbide", "design": {"channel": "GaN", "host": "Al", "guest": "Ga", "share": 0.3, "nitrogen": 0}, "what": "one periodic stack of amorphous Al₀.₇Ga₀.₃O₁.₅ and GaN(0001), with two interfaces", "formula": "Al35Ga135H18N120O84", "method": "Quenched from the melt with the learned potential PET-MAD, and partly relaxed in r²SCAN with the channel's inner planes held. The barriers use this stack's line-up, HSE06 edges for the channel, and dielectric-dependent PBE0 edges for the vibrating glass. The channel is two mirrored halves, whose backs are capped with hydrogen and face each other across a gap.", "check_against_measurements": {"summary": "Barriers for holes were compared with 18 photoemission values from three groups, mostly of simple oxides on GaN. A change of insulator within one group's values was 0.63 eV off, against 1.03 eV for predicting no change, but among the metal oxides alone it was hardly better than predicting no change. Barriers for electrons failed the same check (1.6 eV off, no better than no change), and oxynitrides, the interface's own dipole and the other properties are unchecked.", "properties": {"barrier for holes": {"bar": "missed, with an error in a change of 0.63 eV, where 0.5 was allowed and predicting no change gives 1.03", "least_change_taken_as_resolved": "0.65 eV"}}, "failed": {"barrier for electrons": "an error in a change of 1.63 eV, against a bar of 0.50 and 1.60 for predicting no change"}}, "known_limit": "Against 12 measured cases on GaN and SiC, ten of this method's conduction edges were within about 0.8 eV, as often high as low. MgO's was about 3 eV too low, and that of an oxide of Al and Ti 1.5 eV too high. So a change in the barrier for electrons between insulators was no better than predicting none.", "caveats": ["By our own rule, a cell is partly crystallised if its cations' strongest Bragg peak is over half a perfect crystal's. Glassy ones have 0.15 to 0.4 of it, and some lie between.", "The hybrid's gaps of these glasses can miss those of real films by about 2 eV either way. Silica's is 9.9 eV against a measured 8.9 (Afanas'ev and Stesmans, 2000), and MgO's barriers on GaN are 2.3 eV for holes and 0.1 for electrons, against a measured 1.2 and 2.8 (Supardan and colleagues, 2019)."], "against_photoemission": "This very pair wasn't compared. In the check's Al₂O₃ on GaN, the insulator's conduction edge over the channel's valence edge is 0.13 eV above the median of 3 series of measurements (whose values span 0.8 eV), and the barrier for holes is within 0.1 eV of the median of 2 series of measurements (whose values span 0.8 eV). This design may miss by another amount.", "quench_ps": 13.8, "partly_crystallised": false, "strongest_bragg_peak_of_the_cations": 0.279, "barriers_ev": {"electrons": 2.56, "holes": 0.496}, "r2scan_gap_at_one_k_point_ev": 1.17, "largest_force_left_ev_angstrom": 0.08, "structure_from_learned_potential": {"lattice_angstrom": [[9.567, 5.524, 0.0], [-9.567, 5.524, 0.0], [0.0, 0.0, 45.586]], "sites_fractional": [["Ga", 0.9939, 0.4933, 0.6161], ["Ga", 0.1709, 0.8312, 0.6157], ["Ga", 0.0058, 0.9979, 0.6158], ["Ga", 0.1614, 0.3313, 0.6182], ["Ga", 0.3374, 0.6615, 0.6134], ["Ga", 0.3361, 0.1598, 0.6126], ["Ga", 0.4942, 0.4924, 0.6156], ["Ga", 0.6757, 0.8323, 0.6144], ["Ga", 0.5046, 0.9969, 0.6153], ["Ga", 0.6611, 0.3311, 0.6152], ["Ga", 0.8332, 0.6634, 0.6123], ["Ga", 0.8319, 0.1619, 0.613], ["N", 0.165, 0.6599, 0.6029], ["N", 0.337, 0.9927, 0.5999], ["N", 0.1688, 0.1673, 0.6027], ["N", 0.3287, 0.4921, 0.6013], ["N", 0.5063, 0.831, 0.6008], ["N", 0.4977, 0.3312, 0.6002], ["N", 0.6623, 0.66, 0.6014], ["N", 0.8406, 0.9995, 0.6003], ["N", 0.6649, 0.1661, 0.6016], ["N", 0.8309, 0.4952, 0.6009], ["N", 0.0041, 0.8306, 0.6009], ["N", 0.9974, 0.331, 0.6011], ["Ga", 0.1659, 0.6657, 0.559], ["Ga", 0.3339, 0.9986, 0.5578], ["Ga", 0.1665, 0.1674, 0.5591], ["Ga", 0.3323, 0.4981, 0.5585], ["Ga", 0.5011, 0.8335, 0.5582], ["Ga", 0.5001, 0.3337, 0.5579], ["Ga", 0.6653, 0.6656, 0.5582], ["Ga", 0.8347, 1.0, 0.5579], ["Ga", 0.6658, 0.1667, 0.5584], ["Ga", 0.8332, 0.4988, 0.5582], ["Ga", 0.0013, 0.8338, 0.5582], ["Ga", 0.0005, 0.3337, 0.5585], ["N", 0.0, 0.5, 0.5445], ["N", 0.1667, 0.8333, 0.5445], ["N", 0.0, 0.0, 0.5445], ["N", 0.1667, 0.3333, 0.5445], ["N", 0.3333, 0.6667, 0.5445], ["N", 0.3333, 0.1667, 0.5445], ["N", 0.5, 0.5, 0.5445], ["N", 0.6667, 0.8333, 0.5445], ["N", 0.5, 0.0, 0.5445], ["N", 0.6667, 0.3333, 0.5445], ["N", 0.8333, 0.6667, 0.5445], ["N", 0.8333, 0.1667, 0.5445], ["Ga", 0.0, 0.5, 0.5015], ["Ga", 0.1667, 0.8333, 0.5015], ["Ga", 0.0, 0.0, 0.5015], ["Ga", 0.1667, 0.3333, 0.5015], ["Ga", 0.3333, 0.6667, 0.5015], ["Ga", 0.3333, 0.1667, 0.5015], ["Ga", 0.5, 0.5, 0.5015], ["Ga", 0.6667, 0.8333, 0.5015], ["Ga", 0.5, 0.0, 0.5015], ["Ga", 0.6667, 0.3333, 0.5015], ["Ga", 0.8333, 0.6667, 0.5015], ["Ga", 0.8333, 0.1667, 0.5015], ["N", 0.1667, 0.6667, 0.4875], ["N", 0.3333, 1.0, 0.4875], ["N", 0.1667, 0.1667, 0.4875], ["N", 0.3333, 0.5, 0.4875], ["N", 0.5, 0.8333, 0.4875], ["N", 0.5, 0.3333, 0.4875], ["N", 0.6667, 0.6667, 0.4875], ["N", 0.8333, 1.0, 0.4875], ["N", 0.6667, 0.1667, 0.4875], ["N", 0.8333, 0.5, 0.4875], ["N", 0.0, 0.8333, 0.4875], ["N", 1.0, 0.3333, 0.4875], ["Ga", 0.1667, 0.6667, 0.4446], ["Ga", 0.3333, 1.0, 0.4446], ["Ga", 0.1667, 0.1667, 0.4446], ["Ga", 0.3333, 0.5, 0.4446], ["Ga", 0.5, 0.8333, 0.4446], ["Ga", 0.5, 0.3333, 0.4446], ["Ga", 0.6667, 0.6667, 0.4446], ["Ga", 0.8333, 1.0, 0.4446], ["Ga", 0.6667, 0.1667, 0.4446], ["Ga", 0.8333, 0.5, 0.4446], ["Ga", 0.0, 0.8333, 0.4446], ["Ga", 1.0, 0.3333, 0.4446], ["N", 0.0, 0.5, 0.4305], ["N", 0.1667, 0.8333, 0.4305], ["N", 0.0, 0.0, 0.4305], ["N", 0.1667, 0.3333, 0.4305], ["N", 0.3333, 0.6667, 0.4305], ["N", 0.3333, 0.1667, 0.4305], ["N", 0.5, 0.5, 0.4305], ["N", 0.6667, 0.8333, 0.4305], ["N", 0.5, 0.0, 0.4305], ["N", 0.6667, 0.3333, 0.4305], ["N", 0.8333, 0.6667, 0.4305], ["N", 0.8333, 0.1667, 0.4305], ["Ga", 0.0, 0.5, 0.3876], ["Ga", 0.1667, 0.8333, 0.3876], ["Ga", 0.0, 0.0, 0.3876], ["Ga", 0.1667, 0.3333, 0.3876], ["Ga", 0.3333, 0.6667, 0.3876], ["Ga", 0.3333, 0.1667, 0.3876], ["Ga", 0.5, 0.5, 0.3876], ["Ga", 0.6667, 0.8333, 0.3876], ["Ga", 0.5, 0.0, 0.3876], ["Ga", 0.6667, 0.3333, 0.3876], ["Ga", 0.8333, 0.6667, 0.3876], ["Ga", 0.8333, 0.1667, 0.3876], ["N", 0.1667, 0.6667, 0.3735], ["N", 0.3333, 1.0, 0.3735], ["N", 0.1667, 0.1667, 0.3735], ["N", 0.3333, 0.5, 0.3735], ["N", 0.5, 0.8333, 0.3735], ["N", 0.5, 0.3333, 0.3735], ["N", 0.6667, 0.6667, 0.3735], ["N", 0.8333, 1.0, 0.3735], ["N", 0.6667, 0.1667, 0.3735], ["N", 0.8333, 0.5, 0.3735], ["N", 0.0, 0.8333, 0.3735], ["N", 1.0, 0.3333, 0.3735], ["H", 0.3333, 1.0, 0.3512], ["H", 0.1667, 0.1667, 0.3512], ["H", 0.3333, 0.5, 0.3512], ["H", 0.5, 0.8333, 0.3512], ["H", 0.6667, 0.6667, 0.3512], ["H", 0.6667, 0.1667, 0.3512], ["H", 0.8333, 0.5, 0.3512], ["H", 0.0, 0.8333, 0.3512], ["H", 1.0, 0.3333, 0.3512], ["Ga", 0.0008, 0.4951, 0.9985], ["Ga", 0.1698, 0.8332, 0.0019], ["Ga", 0.0016, 0.9941, 0.0002], ["Ga", 0.1736, 0.3359, 0.9988], ["Ga", 0.3396, 0.6683, 0.0002], ["Ga", 0.3363, 0.1697, 0.9996], ["Ga", 0.5062, 0.499, 0.9997], ["Ga", 0.665, 0.8316, 0.001], ["Ga", 0.5004, 0.0011, 0.0003], ["Ga", 0.6731, 0.3274, 0.0014], ["Ga", 0.8376, 0.6662, 0.0021], ["Ga", 0.8361, 0.1632, 0.0023], ["N", 0.1673, 0.6635, 0.013], ["N", 0.3327, 0.0023, 0.0149], ["N", 0.1666, 0.1654, 0.0126], ["N", 0.339, 0.4992, 0.014], ["N", 0.5027, 0.8364, 0.015], ["N", 0.5047, 0.3299, 0.014], ["N", 0.6704, 0.6677, 0.0142], ["N", 0.8363, 0.9959, 0.0141], ["N", 0.67, 0.1627, 0.0152], ["N", 0.838, 0.4991, 0.0146], ["N", 0.0025, 0.8315, 0.0152], ["N", 0.0052, 0.3314, 0.0139], ["Ga", 0.1665, 0.6657, 0.0565], ["Ga", 0.3335, 0.0009, 0.0572], ["Ga", 0.1668, 0.1669, 0.0564], ["Ga", 0.3341, 0.4998, 0.0567], ["Ga", 0.5002, 0.834, 0.0573], ["Ga", 0.5004, 0.3327, 0.0569], ["Ga", 0.6668, 0.6666, 0.0571], ["Ga", 0.8337, 0.9992, 0.0572], ["Ga", 0.6666, 0.1659, 0.0576], ["Ga", 0.8344, 0.4998, 0.0572], ["Ga", 0.0004, 0.8334, 0.0577], ["Ga", 0.0014, 0.3337, 0.0568], ["N", 0.0, 0.5, 0.071], ["N", 0.1667, 0.8333, 0.071], ["N", 0.0, 0.0, 0.071], ["N", 0.1667, 0.3333, 0.071], ["N", 0.3333, 0.6667, 0.071], ["N", 0.3333, 0.1667, 0.071], ["N", 0.5, 0.5, 0.071], ["N", 0.6667, 0.8333, 0.071], ["N", 0.5, 0.0, 0.071], ["N", 0.6667, 0.3333, 0.071], ["N", 0.8333, 0.6667, 0.071], ["N", 0.8333, 0.1667, 0.071], ["Ga", 0.0, 0.5, 0.1139], ["Ga", 0.1667, 0.8333, 0.1139], ["Ga", 0.0, 0.0, 0.1139], ["Ga", 0.1667, 0.3333, 0.1139], ["Ga", 0.3333, 0.6667, 0.1139], ["Ga", 0.3333, 0.1667, 0.1139], ["Ga", 0.5, 0.5, 0.1139], ["Ga", 0.6667, 0.8333, 0.1139], ["Ga", 0.5, 0.0, 0.1139], ["Ga", 0.6667, 0.3333, 0.1139], ["Ga", 0.8333, 0.6667, 0.1139], ["Ga", 0.8333, 0.1667, 0.1139], ["N", 0.1667, 0.6667, 0.128], ["N", 0.3333, 1.0, 0.128], ["N", 0.1667, 0.1667, 0.128], ["N", 0.3333, 0.5, 0.128], ["N", 0.5, 0.8333, 0.128], ["N", 0.5, 0.3333, 0.128], ["N", 0.6667, 0.6667, 0.128], ["N", 0.8333, 1.0, 0.128], ["N", 0.6667, 0.1667, 0.128], ["N", 0.8333, 0.5, 0.128], ["N", 0.0, 0.8333, 0.128], ["N", 1.0, 0.3333, 0.128], ["Ga", 0.1667, 0.6667, 0.1709], ["Ga", 0.3333, 1.0, 0.1709], ["Ga", 0.1667, 0.1667, 0.1709], ["Ga", 0.3333, 0.5, 0.1709], ["Ga", 0.5, 0.8333, 0.1709], ["Ga", 0.5, 0.3333, 0.1709], ["Ga", 0.6667, 0.6667, 0.1709], ["Ga", 0.8333, 1.0, 0.1709], ["Ga", 0.6667, 0.1667, 0.1709], ["Ga", 0.8333, 0.5, 0.1709], ["Ga", 0.0, 0.8333, 0.1709], ["Ga", 1.0, 0.3333, 0.1709], ["N", 0.0, 0.5, 0.185], ["N", 0.1667, 0.8333, 0.185], ["N", 0.0, 0.0, 0.185], ["N", 0.1667, 0.3333, 0.185], ["N", 0.3333, 0.6667, 0.185], ["N", 0.3333, 0.1667, 0.185], ["N", 0.5, 0.5, 0.185], ["N", 0.6667, 0.8333, 0.185], ["N", 0.5, 0.0, 0.185], ["N", 0.6667, 0.3333, 0.185], ["N", 0.8333, 0.6667, 0.185], ["N", 0.8333, 0.1667, 0.185], ["Ga", 0.0, 0.5, 0.2279], ["Ga", 0.1667, 0.8333, 0.2279], ["Ga", 0.0, 0.0, 0.2279], ["Ga", 0.1667, 0.3333, 0.2279], ["Ga", 0.3333, 0.6667, 0.2279], ["Ga", 0.3333, 0.1667, 0.2279], ["Ga", 0.5, 0.5, 0.2279], ["Ga", 0.6667, 0.8333, 0.2279], ["Ga", 0.5, 0.0, 0.2279], ["Ga", 0.6667, 0.3333, 0.2279], ["Ga", 0.8333, 0.6667, 0.2279], ["Ga", 0.8333, 0.1667, 0.2279], ["N", 0.1667, 0.6667, 0.2419], ["N", 0.3333, 1.0, 0.2419], ["N", 0.1667, 0.1667, 0.2419], ["N", 0.3333, 0.5, 0.2419], ["N", 0.5, 0.8333, 0.2419], ["N", 0.5, 0.3333, 0.2419], ["N", 0.6667, 0.6667, 0.2419], ["N", 0.8333, 1.0, 0.2419], ["N", 0.6667, 0.1667, 0.2419], ["N", 0.8333, 0.5, 0.2419], ["N", 0.0, 0.8333, 0.2419], ["N", 1.0, 0.3333, 0.2419], ["H", 0.3333, 1.0, 0.2643], ["H", 0.1667, 0.1667, 0.2643], ["H", 0.3333, 0.5, 0.2643], ["H", 0.5, 0.8333, 0.2643], ["H", 0.6667, 0.6667, 0.2643], ["H", 0.6667, 0.1667, 0.2643], ["H", 0.8333, 0.5, 0.2643], ["H", 0.0, 0.8333, 0.2643], ["H", 1.0, 0.3333, 0.2643], ["O", 0.2423, 0.6379, 0.8048], ["O", 0.429, 0.9731, 0.7566], ["O", 0.7432, 0.7248, 0.7494], ["O", 0.6803, 0.9012, 0.7617], ["O", 0.397, 0.712, 0.8553], ["O", 0.3159, 0.1432, 0.77], ["Ga", 0.2294, 0.5677, 0.8737], ["O", 0.9971, 0.4519, 0.9589], ["O", 0.3396, 0.234, 0.8432], ["O", 0.833, 0.6651, 0.6528], ["Al", 0.0052, 0.5777, 0.8453], ["O", 0.917, 0.1898, 0.7607], ["O", 0.5235, 0.9018, 0.912], ["O", 0.5271, 0.9616, 0.656], ["Al", 0.7004, 0.3516, 0.8875], ["Ga", 0.4555, 0.306, 0.6733], ["Al", 0.8216, 0.891, 0.8787], ["O", 0.8168, 0.9836, 0.8082], ["Al", 0.3253, 0.0105, 0.9478], ["O", 0.2834, 0.5061, 0.7024], ["O", 0.8565, 0.6606, 0.9605], ["O", 0.7096, 0.2242, 0.9103], ["Al", 0.1009, 0.6076, 0.7758], ["O", 0.2207, 0.8546, 0.6555], ["O", 0.5381, 0.4869, 0.961], ["Al", 0.5845, 0.5622, 0.8958], ["O", 0.9833, 0.5625, 0.8065], ["Al", 0.5006, 0.7688, 0.9387], ["O", 0.9831, 0.3064, 0.9167], ["O", 0.752, 0.2473, 0.7068], ["O", 0.1633, 0.3224, 0.7964], ["O", 0.0699, 0.4634, 0.8496], ["Al", 0.1982, 0.8667, 0.8845], ["O", 0.2502, 0.0006, 0.7132], ["O", 0.1334, 0.4847, 0.7537], ["O", 0.0305, 0.781, 0.9069], ["O", 0.9447, 0.9329, 0.8525], ["Ga", 0.5771, 0.3297, 0.7928], ["O", 0.8572, 0.4923, 0.872], ["O", 0.654, 0.3066, 0.7612], ["O", 0.9662, 0.7193, 0.8468], ["Al", 0.9988, 0.8126, 0.944], ["Ga", 0.3249, 0.3305, 0.8731], ["O", 0.4478, 0.7059, 0.7456], ["O", 0.3394, 0.7918, 0.7042], ["Al", 0.8366, 0.2885, 0.9399], ["O", 0.4841, 0.1539, 0.8123], ["O", 0.7675, 0.5062, 0.71], ["Al", 0.4306, 0.59, 0.6787], ["Ga", 0.6954, 0.4892, 0.9489], ["Al", 0.0076, 0.1932, 0.8931], ["O", 0.6746, 0.8919, 0.8637], ["O", 0.934, 0.624, 0.758], ["O", 0.5286, 0.6814, 0.9084], ["O", 0.4254, 0.3998, 0.9078], ["Al", 0.3951, 0.1067, 0.8486], ["Ga", 0.1897, 0.463, 0.8211], ["O", 0.8776, 0.019, 0.9069], ["O", 0.5845, 0.6938, 0.6965], ["O", 0.9824, 0.1894, 0.8562], ["O", 0.9931, 0.259, 0.7038], ["Ga", 0.5196, 0.058, 0.8964], ["Al", 0.8751, 0.6271, 0.7942], ["Al", 0.7809, 0.8331, 0.7834], ["Al", 0.0634, 0.8975, 0.8292], ["Al", 0.1271, 0.4428, 0.9368], ["Al", 0.6672, 0.3274, 0.7244], ["O", 0.4733, 0.0196, 0.9621], ["O", 0.4532, 0.4007, 0.798], ["Al", 0.6925, 0.9878, 0.671], ["O", 0.7399, 0.8685, 0.6537], ["O", 0.0265, 0.9672, 0.656], ["O", 0.2028, 0.7279, 0.7484], ["O", 0.1788, 0.7177, 0.8638], ["O", 0.4524, 0.4651, 0.6564], ["Al", 0.8854, 0.6656, 0.8818], ["O", 0.9234, 0.7998, 0.7043], ["O", 0.4918, 0.2836, 0.7121], ["O", 0.163, 0.8677, 0.9614], ["O", 0.7214, 0.9739, 0.7081], ["O", 0.1151, 0.337, 0.6568], ["Al", 0.0927, 0.3092, 0.7604], ["Al", 0.9694, 0.0749, 0.8295], ["Al", 0.296, 0.8837, 0.7296], ["O", 0.5379, 0.2176, 0.8743], ["O", 0.319, 0.1679, 0.9569], ["O", 0.107, 0.0673, 0.8109], ["Al", 0.1727, 0.3161, 0.698], ["O", 0.1773, 0.2229, 0.903], ["Ga", 0.8238, 0.1502, 0.7275], ["O", 0.1997, 0.274, 0.7364], ["O", 0.7096, 0.5068, 0.8086], ["O", 0.9654, 0.9494, 0.959], ["O", 0.3669, 0.1384, 0.6515], ["Al", 0.3657, 0.0279, 0.7872], ["O", 0.6323, 0.7148, 0.8082], ["O", 0.9377, 0.4553, 0.6571], ["O", 0.2523, 0.215, 0.6875], ["O", 0.6913, 0.4835, 0.9093], ["O", 0.3671, 0.6769, 0.6537], ["O", 0.56, 0.521, 0.8587], ["Ga", 0.6425, 0.876, 0.8244], ["Ga", 0.8045, 0.5026, 0.6714], ["Al", 0.3574, 0.8237, 0.6676], ["O", 0.9196, 0.8042, 0.7975], ["Al", 0.8639, 0.8226, 0.6716], ["O", 0.6621, 0.8462, 0.9596], ["Al", 0.5171, 0.7956, 0.8823], ["O", 0.6403, 0.3612, 0.6549], ["O", 0.2038, 0.3547, 0.9574], ["Al", 0.9436, 0.3052, 0.6716], ["Ga", 0.2741, 0.2359, 0.8041], ["O", 0.7213, 0.3446, 0.9616], ["O", 0.2044, 0.9793, 0.8575], ["Ga", 0.8293, 0.9915, 0.9454], ["O", 0.4279, 0.9627, 0.8597], ["Al", 0.5767, 0.544, 0.8213], ["Al", 0.2753, 0.6215, 0.7311], ["Ga", 0.5004, 0.8582, 0.7698], ["Al", 0.6333, 0.784, 0.7301], ["O", 0.2436, 0.8871, 0.809], ["Al", 0.8516, 0.6709, 0.731], ["O", 0.7697, 0.7235, 0.892], ["O", 0.8155, 0.1501, 0.6538], ["Ga", 0.3076, 0.1871, 0.7307], ["O", 0.2322, 0.5663, 0.9123], ["O", 0.3263, 0.986, 0.9105], ["O", 0.4936, 0.8841, 0.8092], ["O", 0.3611, 0.6789, 0.9615], ["Al", 0.3268, 0.8018, 0.8317], ["O", 0.8281, 0.1458, 0.9614], ["Al", 0.2973, 0.2938, 0.9342], ["Ga", 0.202, 0.0198, 0.6745], ["O", 0.2839, 0.4477, 0.8537]]}, "structure_after_r2scan": {"lattice_angstrom": [[9.567, 5.524, 0.0], [-9.567, 5.524, 0.0], [0.0, 0.0, 45.586]], "sites_fractional": [["Ga", 0.9928, 0.4957, 0.6161], ["Ga", 0.1698, 0.8337, 0.616], ["Ga", 0.0046, 0.9999, 0.6158], ["Ga", 0.161, 0.3336, 0.618], ["Ga", 0.3357, 0.6637, 0.6138], ["Ga", 0.3354, 0.1621, 0.6131], ["Ga", 0.4933, 0.4948, 0.6162], ["Ga", 0.6741, 0.8338, 0.6147], ["Ga", 0.5036, 0.9986, 0.6155], ["Ga", 0.6599, 0.3335, 0.6158], ["Ga", 0.8328, 0.6653, 0.613], ["Ga", 0.8306, 0.1634, 0.613], ["N", 0.1638, 0.6622, 0.6028], ["N", 0.3367, 0.9955, 0.6001], ["N", 0.168, 0.1689, 0.6026], ["N", 0.3286, 0.495, 0.6014], ["N", 0.5054, 0.8327, 0.6008], ["N", 0.4968, 0.3335, 0.6004], ["N", 0.6619, 0.6619, 0.6017], ["N", 0.8393, 0.0009, 0.6003], ["N", 0.6638, 0.1681, 0.6016], ["N", 0.8298, 0.4971, 0.6009], ["N", 0.0031, 0.8326, 0.601], ["N", 0.9961, 0.3328, 0.601], ["Ga", 0.1657, 0.666, 0.5591], ["Ga", 0.334, 0.999, 0.558], ["Ga", 0.1664, 0.1676, 0.5592], ["Ga", 0.3324, 0.4985, 0.5587], ["Ga", 0.5011, 0.8337, 0.5583], ["Ga", 0.5, 0.334, 0.5582], ["Ga", 0.6651, 0.6657, 0.5586], ["Ga", 0.8346, 0.0001, 0.558], ["Ga", 0.6656, 0.167, 0.5586], ["Ga", 0.833, 0.4991, 0.5584], ["Ga", 0.0012, 0.8339, 0.5584], ["Ga", 0.0003, 0.3339, 0.5586], ["N", 0.0, 0.5, 0.5445], ["N", 0.1667, 0.8333, 0.5445], ["N", 0.0, 0.0, 0.5445], ["N", 0.1667, 0.3333, 0.5445], ["N", 0.3333, 0.6667, 0.5445], ["N", 0.3333, 0.1667, 0.5445], ["N", 0.5, 0.5, 0.5445], ["N", 0.6667, 0.8333, 0.5445], ["N", 0.5, 0.0, 0.5445], ["N", 0.6667, 0.3333, 0.5445], ["N", 0.8333, 0.6667, 0.5445], ["N", 0.8333, 0.1667, 0.5445], ["Ga", 0.0, 0.5, 0.5015], ["Ga", 0.1667, 0.8333, 0.5015], ["Ga", 0.0, 0.0, 0.5015], ["Ga", 0.1667, 0.3333, 0.5015], ["Ga", 0.3333, 0.6667, 0.5015], ["Ga", 0.3333, 0.1667, 0.5015], ["Ga", 0.5, 0.5, 0.5015], ["Ga", 0.6667, 0.8333, 0.5015], ["Ga", 0.5, 0.0, 0.5015], ["Ga", 0.6667, 0.3333, 0.5015], ["Ga", 0.8333, 0.6667, 0.5015], ["Ga", 0.8333, 0.1667, 0.5015], ["N", 0.1667, 0.6667, 0.4875], ["N", 0.3333, 1.0, 0.4875], ["N", 0.1667, 0.1667, 0.4875], ["N", 0.3333, 0.5, 0.4875], ["N", 0.5, 0.8333, 0.4875], ["N", 0.5, 0.3333, 0.4875], ["N", 0.6667, 0.6667, 0.4875], ["N", 0.8333, 1.0, 0.4875], ["N", 0.6667, 0.1667, 0.4875], ["N", 0.8333, 0.5, 0.4875], ["N", 0.0, 0.8333, 0.4875], ["N", 1.0, 0.3333, 0.4875], ["Ga", 0.1667, 0.6667, 0.4446], ["Ga", 0.3333, 1.0, 0.4446], ["Ga", 0.1667, 0.1667, 0.4446], ["Ga", 0.3333, 0.5, 0.4446], ["Ga", 0.5, 0.8333, 0.4446], ["Ga", 0.5, 0.3333, 0.4446], ["Ga", 0.6667, 0.6667, 0.4446], ["Ga", 0.8333, 1.0, 0.4446], ["Ga", 0.6667, 0.1667, 0.4446], ["Ga", 0.8333, 0.5, 0.4446], ["Ga", 0.0, 0.8333, 0.4446], ["Ga", 1.0, 0.3333, 0.4446], ["N", 0.0, 0.5, 0.4305], ["N", 0.1667, 0.8333, 0.4305], ["N", 0.0, 0.0, 0.4305], ["N", 0.1667, 0.3333, 0.4305], ["N", 0.3333, 0.6667, 0.4305], ["N", 0.3333, 0.1667, 0.4305], ["N", 0.5, 0.5, 0.4305], ["N", 0.6667, 0.8333, 0.4305], ["N", 0.5, 0.0, 0.4305], ["N", 0.6667, 0.3333, 0.4305], ["N", 0.8333, 0.6667, 0.4305], ["N", 0.8333, 0.1667, 0.4305], ["Ga", 0.0, 0.5, 0.3876], ["Ga", 0.1667, 0.8333, 0.3876], ["Ga", 0.0, 0.0, 0.3876], ["Ga", 0.1667, 0.3333, 0.3876], ["Ga", 0.3333, 0.6667, 0.3876], ["Ga", 0.3333, 0.1667, 0.3876], ["Ga", 0.5, 0.5, 0.3876], ["Ga", 0.6667, 0.8333, 0.3876], ["Ga", 0.5, 0.0, 0.3876], ["Ga", 0.6667, 0.3333, 0.3876], ["Ga", 0.8333, 0.6667, 0.3876], ["Ga", 0.8333, 0.1667, 0.3876], ["N", 0.1667, 0.6667, 0.3735], ["N", 0.3333, 1.0, 0.3735], ["N", 0.1667, 0.1667, 0.3735], ["N", 0.3333, 0.5, 0.3735], ["N", 0.5, 0.8333, 0.3735], ["N", 0.5, 0.3333, 0.3735], ["N", 0.6667, 0.6667, 0.3735], ["N", 0.8333, 1.0, 0.3735], ["N", 0.6667, 0.1667, 0.3735], ["N", 0.8333, 0.5, 0.3735], ["N", 0.0, 0.8333, 0.3735], ["N", 1.0, 0.3333, 0.3735], ["H", 0.3333, 1.0, 0.3512], ["H", 0.1667, 0.1667, 0.3512], ["H", 0.3333, 0.5, 0.3512], ["H", 0.5, 0.8333, 0.3512], ["H", 0.6667, 0.6667, 0.3512], ["H", 0.6667, 0.1667, 0.3512], ["H", 0.8333, 0.5, 0.3512], ["H", 0.0, 0.8333, 0.3512], ["H", 1.0, 0.3333, 0.3512], ["Ga", 0.9985, 0.498, 0.9987], ["Ga", 0.1677, 0.8361, 0.0017], ["Ga", 0.9991, 0.9973, 0.0002], ["Ga", 0.1712, 0.3392, 0.9985], ["Ga", 0.3379, 0.6714, 0.0003], ["Ga", 0.3338, 0.1728, 0.9992], ["Ga", 0.5046, 0.5025, 1.0], ["Ga", 0.6631, 0.8349, 0.0006], ["Ga", 0.4974, 0.0039, 0.0001], ["Ga", 0.6704, 0.3305, 0.001], ["Ga", 0.8355, 0.6686, 0.0022], ["Ga", 0.834, 0.1668, 0.002], ["N", 0.1655, 0.6665, 0.0131], ["N", 0.3301, 0.0051, 0.015], ["N", 0.1647, 0.1685, 0.0126], ["N", 0.3371, 0.5017, 0.014], ["N", 0.5015, 0.8399, 0.0151], ["N", 0.5024, 0.3323, 0.014], ["N", 0.6693, 0.6717, 0.0144], ["N", 0.8342, 0.9993, 0.0141], ["N", 0.6678, 0.1658, 0.015], ["N", 0.8358, 0.5014, 0.0147], ["N", 0.0005, 0.8345, 0.0152], ["N", 0.0034, 0.3341, 0.014], ["Ga", 0.1662, 0.6661, 0.0564], ["Ga", 0.3332, 0.0012, 0.0571], ["Ga", 0.1666, 0.1673, 0.0562], ["Ga", 0.3338, 0.5, 0.0566], ["Ga", 0.5002, 0.8345, 0.0571], ["Ga", 0.5002, 0.3328, 0.0567], ["Ga", 0.6667, 0.6673, 0.057], ["Ga", 0.8333, 0.9995, 0.057], ["Ga", 0.6663, 0.1662, 0.0573], ["Ga", 0.8342, 0.5, 0.0571], ["Ga", 0.0002, 0.8336, 0.0575], ["Ga", 0.0013, 0.3339, 0.0567], ["N", 0.0, 0.5, 0.071], ["N", 0.1667, 0.8333, 0.071], ["N", 0.0, 0.0, 0.071], ["N", 0.1667, 0.3333, 0.071], ["N", 0.3333, 0.6667, 0.071], ["N", 0.3333, 0.1667, 0.071], ["N", 0.5, 0.5, 0.071], ["N", 0.6667, 0.8333, 0.071], ["N", 0.5, 0.0, 0.071], ["N", 0.6667, 0.3333, 0.071], ["N", 0.8333, 0.6667, 0.071], ["N", 0.8333, 0.1667, 0.071], ["Ga", 0.0, 0.5, 0.1139], ["Ga", 0.1667, 0.8333, 0.1139], ["Ga", 0.0, 0.0, 0.1139], ["Ga", 0.1667, 0.3333, 0.1139], ["Ga", 0.3333, 0.6667, 0.1139], ["Ga", 0.3333, 0.1667, 0.1139], ["Ga", 0.5, 0.5, 0.1139], ["Ga", 0.6667, 0.8333, 0.1139], ["Ga", 0.5, 0.0, 0.1139], ["Ga", 0.6667, 0.3333, 0.1139], ["Ga", 0.8333, 0.6667, 0.1139], ["Ga", 0.8333, 0.1667, 0.1139], ["N", 0.1667, 0.6667, 0.128], ["N", 0.3333, 1.0, 0.128], ["N", 0.1667, 0.1667, 0.128], ["N", 0.3333, 0.5, 0.128], ["N", 0.5, 0.8333, 0.128], ["N", 0.5, 0.3333, 0.128], ["N", 0.6667, 0.6667, 0.128], ["N", 0.8333, 1.0, 0.128], ["N", 0.6667, 0.1667, 0.128], ["N", 0.8333, 0.5, 0.128], ["N", 0.0, 0.8333, 0.128], ["N", 1.0, 0.3333, 0.128], ["Ga", 0.1667, 0.6667, 0.1709], ["Ga", 0.3333, 1.0, 0.1709], ["Ga", 0.1667, 0.1667, 0.1709], ["Ga", 0.3333, 0.5, 0.1709], ["Ga", 0.5, 0.8333, 0.1709], ["Ga", 0.5, 0.3333, 0.1709], ["Ga", 0.6667, 0.6667, 0.1709], ["Ga", 0.8333, 1.0, 0.1709], ["Ga", 0.6667, 0.1667, 0.1709], ["Ga", 0.8333, 0.5, 0.1709], ["Ga", 0.0, 0.8333, 0.1709], ["Ga", 1.0, 0.3333, 0.1709], ["N", 0.0, 0.5, 0.185], ["N", 0.1667, 0.8333, 0.185], ["N", 0.0, 0.0, 0.185], ["N", 0.1667, 0.3333, 0.185], ["N", 0.3333, 0.6667, 0.185], ["N", 0.3333, 0.1667, 0.185], ["N", 0.5, 0.5, 0.185], ["N", 0.6667, 0.8333, 0.185], ["N", 0.5, 0.0, 0.185], ["N", 0.6667, 0.3333, 0.185], ["N", 0.8333, 0.6667, 0.185], ["N", 0.8333, 0.1667, 0.185], ["Ga", 0.0, 0.5, 0.2279], ["Ga", 0.1667, 0.8333, 0.2279], ["Ga", 0.0, 0.0, 0.2279], ["Ga", 0.1667, 0.3333, 0.2279], ["Ga", 0.3333, 0.6667, 0.2279], ["Ga", 0.3333, 0.1667, 0.2279], ["Ga", 0.5, 0.5, 0.2279], ["Ga", 0.6667, 0.8333, 0.2279], ["Ga", 0.5, 0.0, 0.2279], ["Ga", 0.6667, 0.3333, 0.2279], ["Ga", 0.8333, 0.6667, 0.2279], ["Ga", 0.8333, 0.1667, 0.2279], ["N", 0.1667, 0.6667, 0.2419], ["N", 0.3333, 1.0, 0.2419], ["N", 0.1667, 0.1667, 0.2419], ["N", 0.3333, 0.5, 0.2419], ["N", 0.5, 0.8333, 0.2419], ["N", 0.5, 0.3333, 0.2419], ["N", 0.6667, 0.6667, 0.2419], ["N", 0.8333, 1.0, 0.2419], ["N", 0.6667, 0.1667, 0.2419], ["N", 0.8333, 0.5, 0.2419], ["N", 0.0, 0.8333, 0.2419], ["N", 1.0, 0.3333, 0.2419], ["H", 0.3333, 1.0, 0.2643], ["H", 0.1667, 0.1667, 0.2643], ["H", 0.3333, 0.5, 0.2643], ["H", 0.5, 0.8333, 0.2643], ["H", 0.6667, 0.6667, 0.2643], ["H", 0.6667, 0.1667, 0.2643], ["H", 0.8333, 0.5, 0.2643], ["H", 0.0, 0.8333, 0.2643], ["H", 1.0, 0.3333, 0.2643], ["O", 0.2329, 0.6479, 0.805], ["O", 0.422, 0.9825, 0.7568], ["O", 0.733, 0.7298, 0.7498], ["O", 0.6717, 0.9087, 0.7617], ["O", 0.3885, 0.7229, 0.8555], ["O", 0.309, 0.1528, 0.7705], ["Ga", 0.22, 0.5785, 0.8741], ["O", 0.9919, 0.4565, 0.9591], ["O", 0.3298, 0.2424, 0.8431], ["O", 0.8346, 0.6693, 0.6534], ["Al", 0.9974, 0.5899, 0.8454], ["O", 0.9088, 0.1982, 0.7608], ["O", 0.5174, 0.9132, 0.9121], ["O", 0.5249, 0.9646, 0.656], ["Al", 0.6925, 0.3602, 0.8873], ["Ga", 0.4512, 0.3126, 0.6741], ["Al", 0.8136, 0.9022, 0.8784], ["O", 0.8077, 0.9939, 0.8081], ["Al", 0.3194, 0.0156, 0.9475], ["O", 0.2753, 0.5125, 0.7028], ["O", 0.8541, 0.6662, 0.9608], ["O", 0.7031, 0.2334, 0.9099], ["Al", 0.0918, 0.6174, 0.7762], ["O", 0.2187, 0.8597, 0.6555], ["O", 0.5385, 0.4963, 0.9615], ["Al", 0.5778, 0.5738, 0.8964], ["O", 0.9745, 0.5742, 0.8068], ["Al", 0.4955, 0.7803, 0.9386], ["O", 0.9769, 0.3139, 0.9163], ["O", 0.7352, 0.2481, 0.7083], ["O", 0.1512, 0.3303, 0.7973], ["O", 0.0602, 0.4746, 0.8501], ["Al", 0.1836, 0.8733, 0.8847], ["O", 0.2442, 0.008, 0.7136], ["O", 0.1242, 0.4929, 0.7541], ["O", 0.0189, 0.7873, 0.9073], ["O", 0.9365, 0.9449, 0.8523], ["Ga", 0.5667, 0.3406, 0.7937], ["O", 0.8479, 0.5006, 0.8717], ["O", 0.6481, 0.3226, 0.7623], ["O", 0.9589, 0.7313, 0.848], ["Al", 0.9935, 0.8191, 0.9444], ["Ga", 0.3337, 0.3529, 0.8723], ["O", 0.4391, 0.7117, 0.7463], ["O", 0.3355, 0.8001, 0.7046], ["Al", 0.8311, 0.2941, 0.9393], ["O", 0.4769, 0.1647, 0.8127], ["O", 0.7611, 0.5131, 0.7103], ["Al", 0.4228, 0.5942, 0.6792], ["Ga", 0.6926, 0.4958, 0.9487], ["Al", 0.0045, 0.204, 0.8921], ["O", 0.6668, 0.904, 0.864], ["O", 0.9261, 0.633, 0.7583], ["O", 0.5204, 0.6921, 0.9083], ["O", 0.4222, 0.4109, 0.9089], ["Al", 0.3858, 0.1165, 0.8488], ["Ga", 0.1791, 0.4728, 0.8216], ["O", 0.8743, 0.0289, 0.9067], ["O", 0.5753, 0.7006, 0.6969], ["O", 0.9709, 0.1995, 0.8557], ["O", 0.9863, 0.2664, 0.7035], ["Ga", 0.5113, 0.0675, 0.8958], ["Al", 0.8646, 0.636, 0.7943], ["Al", 0.7716, 0.8416, 0.7839], ["Al", 0.0543, 0.9083, 0.8297], ["Al", 0.1206, 0.449, 0.9364], ["Al", 0.659, 0.3355, 0.7256], ["O", 0.4666, 0.0245, 0.9623], ["O", 0.4425, 0.4118, 0.7984], ["Al", 0.69, 0.9906, 0.6713], ["O", 0.7376, 0.8711, 0.6539], ["O", 0.0235, 0.9714, 0.656], ["O", 0.1953, 0.736, 0.7484], ["O", 0.1719, 0.7295, 0.864], ["O", 0.4489, 0.471, 0.6568], ["Al", 0.8732, 0.6711, 0.8823], ["O", 0.9175, 0.8072, 0.7049], ["O", 0.4851, 0.2936, 0.7129], ["O", 0.1578, 0.8734, 0.9616], ["O", 0.7179, 0.9797, 0.7082], ["O", 0.1148, 0.3416, 0.6563], ["Al", 0.0839, 0.318, 0.7612], ["Al", 0.9605, 0.0861, 0.8291], ["Al", 0.2902, 0.8916, 0.7299], ["O", 0.526, 0.2291, 0.8752], ["O", 0.3135, 0.1736, 0.9567], ["O", 0.0976, 0.0764, 0.8109], ["Al", 0.1667, 0.3228, 0.6994], ["O", 0.1726, 0.2338, 0.9025], ["Ga", 0.8148, 0.157, 0.7276], ["O", 0.192, 0.2825, 0.7374], ["O", 0.6996, 0.5183, 0.8095], ["O", 0.96, 0.9549, 0.9592], ["O", 0.3615, 0.1451, 0.6523], ["Al", 0.3596, 0.038, 0.7875], ["O", 0.6229, 0.7259, 0.8091], ["O", 0.9345, 0.4577, 0.6569], ["O", 0.2456, 0.2217, 0.6884], ["O", 0.6886, 0.4967, 0.9091], ["O", 0.361, 0.6809, 0.654], ["O", 0.5421, 0.5241, 0.8593], ["Ga", 0.6345, 0.8894, 0.8246], ["Ga", 0.8014, 0.5043, 0.6722], ["Al", 0.3541, 0.8292, 0.6681], ["O", 0.9098, 0.8127, 0.7979], ["Al", 0.8619, 0.8268, 0.6717], ["O", 0.6582, 0.8543, 0.9594], ["Al", 0.509, 0.807, 0.8823], ["O", 0.6369, 0.3669, 0.655], ["O", 0.1977, 0.3604, 0.9572], ["Al", 0.9462, 0.3094, 0.6702], ["Ga", 0.2638, 0.2452, 0.8046], ["O", 0.7169, 0.3499, 0.9612], ["O", 0.1962, 0.989, 0.858], ["Ga", 0.8256, 0.9991, 0.9449], ["O", 0.4256, 0.9767, 0.8591], ["Al", 0.5654, 0.5545, 0.8216], ["Al", 0.2669, 0.6282, 0.7318], ["Ga", 0.4918, 0.8656, 0.77], ["Al", 0.6248, 0.7901, 0.7306], ["O", 0.2371, 0.8986, 0.8093], ["Al", 0.8428, 0.6782, 0.7315], ["O", 0.7592, 0.7331, 0.8913], ["O", 0.8137, 0.1529, 0.6537], ["Ga", 0.3001, 0.1952, 0.7315], ["O", 0.2227, 0.5788, 0.9127], ["O", 0.3159, 0.9894, 0.9103], ["O", 0.485, 0.8946, 0.8091], ["O", 0.3588, 0.6874, 0.9618], ["Al", 0.3196, 0.8135, 0.8319], ["O", 0.8242, 0.1525, 0.9612], ["Al", 0.2888, 0.2982, 0.9333], ["Ga", 0.1971, 0.0282, 0.6753], ["O", 0.2715, 0.4566, 0.8543]]}, "definitions": "The barrier for holes is the channel's valence edge less the insulator's, and that for electrons is the insulator's conduction edge less the channel's. By our own rule, the glass's valence edge passes over one filled level for every 20 anions, which in oxides usually puts it 0.2 to 0.7 eV under the highest, and with nitrogen can put it further. Its conduction edge passes over up to as many empty levels that are spread over fewer than ten atoms.", "run_times": ["r²SCAN and HSE06 on the channel's crystal (4 atoms): 11 s on 16 vCPUs (Intel Xeon).", "melt, quench and vibrations of the glass with PET-MAD, 6 runs (125 atoms): 1,809 to 3,033 s each on 4 vCPUs (AMD EPYC, Intel Xeon).", "r²SCAN relaxation of the glass in the DFT code, 6 runs (125 atoms): 130 to 569 s each on 16 vCPUs (AMD EPYC).", "levels of the glass in the DFT code, once with HSE06 and twice with dielectric-dependent PBE0, 6 runs (125 atoms): 205 to 572 s each on 16 vCPUs (AMD EPYC, Intel Xeon).", "melt and quench of the insulator on the channel with PET-MAD, 10 runs (302 atoms): 811 to 1,834 s each on 16 vCPUs (AMD EPYC, Intel Xeon).", "r²SCAN relaxation of the stack in the DFT code, 10 runs (392 atoms): 321 to 661 s each on 16 vCPUs (AMD EPYC, Intel Xeon)."]}